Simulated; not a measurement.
{"material": "amorphous SiO₂/largely crystalline HfO₂ with an oxide layer of 75% Ac and 25% Lu", "family": "dipole layers between amorphous silica and largely crystalline hafnia", "design": {"dopant": "Ac", "codopant": "Lu", "share": 25}, "added_cations_1e14_per_cm2": {"Ac": 5.44, "Lu": 1.81}, "method": "Learned potentials made this structure. NEP89 quenched the two films, and PET-MAD relaxed them, and then, with every mass set to 25 u, melted the middle of the stack at 5000 K, held it at 3200 K for 4.5 ps, cooled it to 1400 K in 9 ps and then to 100 K, and relaxed it. r²SCAN at 500 eV (PAW, Γ point, dipole correction) then relaxed it for up to 12 steps, towards 0.12 eV/Å. Atoms tagged 0 stayed where the potentials put them, and those tagged 2 moved as one body. The undoped stacks' and crystalline oxides' values were calculated beforehand in the DFT code, with the same PAW files. A threshold shift is the vacuum step of a blank, which is the same stack with a layer of HfO₂, less this stack's.", "check_against_measurements": "This method missed its check: for six elements, differences between mean shifts were 0.32 V off, where 0.25 was allowed and predicting no change gives 0.44. That supports a large change's direction, and not its size. The other quantities are unchecked. No measured shift was compared for Ac. No measured shift was compared for Lu.", "limits": "There is no silicon channel, gate metal or fixed charge, and the layer was put at the interface by hand. The potentials have no explicit long-range electrostatics. PET-MAD's energies favour large dipoles more than r²SCAN's do, so it probably exaggerates differences between layers. The slab's free faces can set its gap. The melt's height is fixed by an assumed volume for each oxide, which the added thickness mostly repeats.", "note": "This is one small glass. Its step scatters from glass to glass by 0.6 to 1.2 V, depending on the layer, so only the mean of many is a prediction. A state's shares are as the DFT code divides it among the atoms, and another division would give other shares.", "zero_of_the_shifts": "The blank only adds HfO₂ to HfO₂, which should shift nothing, yet its vacuum step lies 0.26 ± 0.05 V from that of the stack with no layer, for an unknown cause. So the zero of these shifts is unsure by about that much, and those from the blank were mostly more negative than the measured ones.", "threshold_shift_of_all_cells_V": {"mean": -0.499, "standard_error": 0.071, "cells": 128, "mean_from_the_stack_with_no_layer": -0.234}, "r2SCAN": {"vacuum_step_hafnia_less_silica_eV": -0.731, "slab_gap_eV": 3.327, "highest_filled_state_shares": {"O": 0.93, "Si": 0.0, "Hf": 0.03, "Ac": 0.02, "Lu": 0.02}, "lowest_empty_state_shares": {"O": 0.47, "Si": 0.0, "Hf": 0.53, "Ac": 0.0, "Lu": 0.0}, "threshold_shift_V": -0.857, "largest_force_left_eV_per_angstrom": 0.458, "dopants": {"Ac": {"effective_coordination_number": 6.14, "oxygen_bond_angstrom": 2.567, "share_of_its_oxygens_on_Si": 0.23, "share_of_its_oxygens_on_Hf": 0.77}, "Lu": {"effective_coordination_number": 4.64, "oxygen_bond_angstrom": 2.18, "share_of_its_oxygens_on_Si": 0.7, "share_of_its_oxygens_on_Hf": 0.3}}, "Si_O_Si_bridges": 42, "oxygens_on_one_Si": 11, "O_O_bonds": 0}, "structure_from_the_learned_potentials": {"cell_angstrom": [10.5, 10.5, 30.0], "elements": "O Si O O Si O O O O O O O Si Si O O Si Si O O Si O O O O O O Si Si O Si Si O Si Si Si O Si O O O Si Si O O O O O Si Si O O Si Si O O O O O O Si O O O O Si O O O O Si O O O O Hf O O Hf O O O O O O O Hf O O O O O O Hf O O O O Hf O O O Hf Hf O O Hf Hf O O O O O O O O Hf O Hf O Hf Hf O Hf O Hf O Hf O Hf Hf O Hf O O Hf O Hf Hf O O Hf O Hf O O O Ac Ac O O Lu O O O Ac Ac O Ac Ac O Lu O O", "tags": "11101010001001110000010010011111101100010101111100010010000101001011001012222211221111222121212211221211112221111112122212222121211121212221121111111111111111111111", "positions_angstrom": [[1.071, 6.393, 15.017], [1.937, 0.144, 13.724], [10.458, 1.272, 10.385], [10.174, 3.996, 5.371], [5.497, 3.022, 11.147], [6.128, 1.006, 5.849], [5.782, 1.641, 10.375], [4.032, 7.667, 8.473], [0.287, 7.834, 7.687], [8.171, 8.088, 8.037], [7.558, 10.082, 16.865], [9.475, 1.37, 5.763], [5.433, 10.312, 6.744], [2.952, 4.026, 9.617], [9.653, 9.135, 10.018], [8.735, 0.089, 11.982], [9.619, 8.668, 8.437], [2.504, 10.096, 7.005], [2.319, 4.42, 5.75], [2.261, 8.677, 6.203], [0.765, 8.012, 6.143], [6.986, 6.82, 10.167], [1.303, 0.606, 6.632], [10.314, 9.224, 5.532], [7.283, 5.606, 12.68], [5.412, 8.695, 6.426], [7.575, 3.194, 5.673], [2.452, 5.764, 14.542], [3.764, 9.172, 11.906], [2.542, 5.465, 10.288], [6.499, 5.728, 11.291], [9.24, 0.206, 10.436], [9.973, 4.02, 9.974], [4.936, 7.294, 7.168], [3.315, 6.254, 11.457], [0.359, 2.834, 10.646], [6.409, 2.52, 7.976], [6.594, 1.3, 9.037], [6.242, 6.45, 7.616], [1.752, 2.972, 9.794], [8.523, 5.543, 8.595], [9.209, 0.174, 13.529], [10.264, 0.127, 6.416], [8.056, 0.894, 9.579], [2.702, 6.078, 12.924], [0.228, 3.178, 12.21], [4.901, 6.079, 11.474], [4.786, 8.726, 12.977], [9.132, 2.937, 6.08], [0.816, 5.0, 6.004], [6.099, 10.469, 8.226], [3.026, 7.874, 10.916], [6.217, 2.586, 6.35], [9.75, 4.507, 8.469], [2.412, 9.897, 12.366], [9.269, 3.171, 7.684], [0.504, 5.069, 7.602], [4.152, 6.164, 6.292], [0.719, 6.55, 5.439], [4.327, 9.748, 10.468], [3.755, 4.588, 6.523], [5.697, 2.855, 12.745], [2.544, 9.824, 8.597], [3.454, 4.271, 8.086], [2.378, 4.15, 14.825], [7.463, 6.754, 8.608], [4.045, 3.476, 10.659], [6.558, 4.186, 10.677], [3.888, 0.28, 6.603], [4.923, 3.544, 6.024], [3.477, 8.809, 9.454], [9.679, 10.195, 7.879], [9.257, 8.2, 18.138], [2.772, 2.489, 22.609], [0.046, 2.48, 22.803], [4.176, 7.73, 23.099], [2.804, 0.732, 24.56], [8.056, 0.732, 24.56], [8.881, 1.262, 16.542], [8.276, 2.482, 18.015], [0.04, 5.977, 22.808], [8.05, 4.231, 24.574], [4.584, 0.477, 21.068], [7.697, 6.459, 19.515], [5.032, 8.573, 16.868], [4.868, 0.315, 15.457], [9.423, 4.227, 23.099], [2.8, 4.229, 24.569], [0.365, 0.726, 24.618], [2.622, 1.589, 13.793], [2.763, 5.975, 22.612], [2.063, 9.73, 15.026], [8.013, 5.975, 22.613], [5.936, 6.044, 20.391], [8.022, 2.491, 22.613], [0.046, 9.475, 22.8], [6.518, 1.58, 19.913], [6.642, 4.125, 19.91], [1.513, 2.48, 24.191], [8.052, 7.728, 24.564], [9.67, 7.696, 20.993], [5.611, 7.735, 24.629], [3.773, 7.029, 17.241], [7.292, 8.368, 17.908], [10.45, 2.281, 19.598], [1.211, 4.69, 20.543], [4.176, 4.231, 23.098], [6.764, 2.483, 24.196], [5.292, 9.48, 22.807], [8.428, 1.399, 14.296], [8.704, 0.667, 20.898], [5.162, 3.354, 17.673], [5.311, 6.388, 18.568], [4.291, 4.641, 20.795], [9.846, 5.185, 18.228], [0.361, 7.728, 24.624], [4.972, 2.921, 19.522], [5.616, 0.731, 24.621], [9.428, 7.726, 23.096], [5.609, 4.231, 24.627], [6.644, 10.404, 21.009], [4.182, 0.733, 23.095], [2.8, 7.728, 24.566], [6.76, 5.98, 24.199], [5.297, 2.484, 22.806], [8.381, 2.567, 20.048], [5.289, 5.983, 22.812], [3.171, 9.531, 20.423], [2.77, 9.479, 22.61], [2.624, 6.069, 20.356], [9.568, 5.919, 20.041], [10.205, 2.76, 15.877], [1.512, 9.476, 24.191], [3.564, 10.145, 18.668], [8.022, 9.478, 22.611], [1.524, 2.48, 20.773], [0.358, 4.227, 24.625], [9.433, 0.728, 23.093], [6.762, 9.48, 24.193], [1.855, 7.952, 20.113], [2.298, 8.341, 17.15], [1.508, 5.975, 24.195], [4.317, 7.557, 20.957], [3.355, 10.221, 16.683], [8.948, 9.323, 14.346], [7.328, 7.14, 16.34], [6.867, 3.725, 15.276], [7.332, 4.834, 17.307], [10.349, 9.661, 19.682], [2.751, 1.639, 16.684], [3.759, 6.222, 15.424], [0.904, 2.792, 14.113], [2.669, 5.699, 18.387], [1.695, 0.447, 20.728], [10.295, 0.171, 17.223], [0.088, 8.292, 16.044], [1.242, 3.613, 17.629], [2.92, 2.698, 19.467], [4.522, 2.638, 15.28], [6.341, 8.99, 14.824], [9.129, 4.218, 20.996], [7.563, 3.592, 13.42], [0.328, 0.556, 13.578], [6.647, 9.005, 19.77]]}, "structure_after_r2SCAN": {"cell_angstrom": [10.5, 10.5, 30.0], "elements": "O Si O O Si O O O O O O O Si Si O O Si Si O O Si O O O O O O Si Si O Si Si O Si Si Si O Si O O O Si Si O O O O O Si Si O O Si Si O O O O O O Si O O O O Si O O O O Si O O O O Hf O O Hf O O O O O O O Hf O O O O O O Hf O O O O Hf O O O Hf Hf O O Hf Hf O O O O O O O O Hf O Hf O Hf Hf O Hf O Hf O Hf O Hf Hf O Hf O O Hf O Hf Hf O O Hf O Hf O O O Ac Ac O O Lu O O O Ac Ac O Ac Ac O Lu O O", "tags": "11101010001001110000010010011111101100010101111100010010000101001011001012222211221111222121212211221211112221111112122212222121211121212221121111111111111111111111", "positions_angstrom": [[1.251, 6.868, 15.174], [2.115, 0.483, 13.346], [10.493, 1.372, 10.321], [10.174, 3.996, 5.371], [5.646, 3.168, 11.096], [6.128, 1.006, 5.849], [5.871, 1.731, 10.391], [4.032, 7.667, 8.473], [0.287, 7.834, 7.687], [8.171, 8.088, 8.037], [7.517, 10.857, 16.7], [9.475, 1.37, 5.763], [5.433, 10.312, 6.744], [3.025, 4.1, 9.674], [9.696, 9.183, 10.001], [8.785, 0.232, 11.9], [9.619, 8.668, 8.437], [2.504, 10.096, 7.005], [2.319, 4.42, 5.75], [2.261, 8.677, 6.203], [0.765, 8.012, 6.143], [6.988, 6.959, 10.143], [1.303, 0.606, 6.632], [10.314, 9.224, 5.532], [7.463, 5.67, 12.546], [5.412, 8.695, 6.426], [7.575, 3.194, 5.673], [2.513, 6.239, 14.442], [3.878, 9.417, 11.752], [2.69, 5.586, 10.283], [6.557, 5.833, 11.258], [9.293, 0.278, 10.362], [9.974, 4.07, 9.978], [4.936, 7.294, 7.168], [3.399, 6.464, 11.428], [0.353, 2.923, 10.727], [6.409, 2.52, 7.976], [6.594, 1.3, 9.037], [6.242, 6.45, 7.616], [1.782, 3.122, 9.944], [8.523, 5.543, 8.595], [9.371, 0.396, 13.401], [10.264, 0.127, 6.416], [8.086, 0.908, 9.492], [2.659, 6.54, 12.829], [0.06, 3.266, 12.276], [4.972, 6.204, 11.593], [4.857, 9.042, 12.877], [9.132, 2.937, 6.08], [0.816, 5.0, 6.004], [6.099, 10.469, 8.226], [3.13, 8.035, 10.836], [6.217, 2.586, 6.35], [9.75, 4.507, 8.469], [2.478, 10.154, 11.998], [9.269, 3.171, 7.684], [0.504, 5.069, 7.602], [4.152, 6.164, 6.292], [0.719, 6.55, 5.439], [4.505, 9.836, 10.289], [3.755, 4.588, 6.523], [6.045, 3.081, 12.652], [2.544, 9.824, 8.597], [3.454, 4.271, 8.086], [2.372, 4.631, 14.582], [7.463, 6.754, 8.608], [4.131, 3.535, 10.694], [6.534, 4.387, 10.458], [3.888, 0.28, 6.603], [4.923, 3.544, 6.024], [3.556, 8.868, 9.407], [9.679, 10.195, 7.879], [9.207, 8.961, 18.076], [2.639, 3.588, 22.274], [-0.087, 3.579, 22.468], [4.043, 8.829, 22.764], [2.671, 1.831, 24.225], [7.923, 1.831, 24.225], [8.699, 2.086, 16.291], [8.262, 3.395, 17.788], [-0.093, 7.076, 22.473], [7.917, 5.33, 24.239], [4.459, 1.584, 20.729], [7.499, 7.417, 19.181], [5.004, 9.323, 16.576], [4.929, 1.09, 15.25], [9.29, 5.326, 22.764], [2.667, 5.328, 24.234], [0.232, 1.824, 24.283], [2.763, 1.936, 13.254], [2.63, 7.074, 22.276], [2.348, 10.098, 14.65], [7.88, 7.074, 22.278], [5.773, 6.996, 20.132], [7.89, 3.59, 22.278], [-0.086, 10.574, 22.465], [6.437, 2.584, 19.583], [6.485, 5.093, 19.576], [1.381, 3.579, 23.856], [7.92, 8.827, 24.229], [9.482, 8.782, 20.708], [5.478, 8.834, 24.294], [3.718, 7.806, 16.902], [7.195, 9.144, 17.724], [10.339, 3.35, 19.348], [1.108, 5.744, 20.242], [4.043, 5.33, 22.763], [6.632, 3.582, 23.861], [5.16, 10.579, 22.472], [8.524, 1.607, 14.114], [8.591, 1.749, 20.636], [5.069, 4.186, 17.344], [5.128, 7.325, 18.338], [4.154, 5.641, 20.522], [9.719, 6.242, 17.804], [0.228, 8.827, 24.288], [4.842, 3.844, 19.201], [5.483, 1.83, 24.286], [9.295, 8.825, 22.761], [5.476, 5.33, 24.292], [6.529, 11.442, 20.691], [4.049, 1.832, 22.76], [2.668, 8.827, 24.231], [6.627, 7.079, 23.864], [5.164, 3.583, 22.471], [8.282, 3.639, 19.794], [5.156, 7.082, 22.477], [3.074, 10.588, 20.041], [2.638, 10.578, 22.275], [2.486, 7.135, 20.038], [9.417, 7.109, 19.607], [9.985, 3.553, 15.462], [1.38, 10.574, 23.856], [3.578, 11.215, 18.315], [7.89, 10.577, 22.276], [1.453, 3.553, 20.417], [0.226, 5.326, 24.29], [9.3, 1.826, 22.758], [6.63, 10.579, 23.858], [1.723, 9.019, 19.8], [2.317, 9.184, 16.98], [1.376, 7.074, 23.86], [4.191, 8.625, 20.644], [3.342, 10.968, 16.339], [9.084, 9.561, 14.217], [7.329, 7.929, 16.156], [7.139, 3.874, 15.189], [7.222, 5.589, 16.972], [10.2, 10.79, 19.374], [2.464, 2.255, 15.999], [3.876, 6.685, 15.222], [1.1, 2.978, 14.206], [2.534, 6.644, 18.108], [1.629, 1.507, 20.354], [10.158, 1.0, 16.934], [0.061, 8.827, 16.028], [1.022, 4.723, 17.265], [2.779, 3.746, 19.042], [4.609, 3.329, 14.895], [6.427, 9.775, 14.592], [8.992, 5.383, 20.624], [8.044, 3.758, 13.378], [0.465, 0.784, 13.405], [6.548, 10.016, 19.504]]}, "run_times": ["melt and quench of 2 cells with the learned potential PET-MAD, 64 runs (164 atoms): 3,224 to 7,169 s each on 4 vCPUs (AMD EPYC, Intel Xeon).", "r²SCAN relaxation, 128 runs (164 atoms): 343 to 2,541 s each on 16 vCPUs (AMD EPYC, Intel Xeon).", "HSE06 single point, 4 runs (164 atoms): 760 to 2,092 s each on 16 vCPUs (AMD EPYC, Intel Xeon)."]}